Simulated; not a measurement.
{"formula": "CaZn2Sb2", "space_group": "P-3m1", "property": "point defect", "of": {"defect": "La on Ca's site"}, "method": {"name": "HSE06 supercell at one k-point, with the atoms held where r²SCAN+rVV10 left them after a search in PBEsol, and corrected for its size", "program": "VASP 6.6.1, with our DFT code for the band gap and the permittivities, and pydefect 0.10.1 for the correction"}, "notes": ["VASP then ran HSE06 on two of the defect's structures and on the perfect cell, with the atoms held. Those are the states that were stable in r²SCAN or might become so, with any other spin that lay lowest in PBEsol but that neither of the two could hold, and the hybrid hasn't tested any other charge. The valence-band top is the perfect cell's highest level, moved by r²SCAN's step from its k-point to the true top, and the gap of 0.5 eV is HSE06's by our DFT code. Spin–orbit coupling is left out, and may narrow that gap by up to a few tenths of an eV.", "Only the nearest neighbours are listed, so longer bonds may be left out.", "A shallow level's depth isn't the hybrid's own, since the model takes its mass and permittivity from the study in r²SCAN.", "The remaining notes are on the crystal's structure and ground state.", "With spin–orbit coupling a gap in r²SCAN+rVV10 is usually too narrow, so it needn't be nearer the real one than the gap without."], "caution": "Some of these results are doubtful; see the notes after them.", "values": {"host_band_gap_eV": 0.5, "stable_charges": [1, 0], "further_charges_may_be_stable": true, "transition_levels": [{"charges": "+1/0", "above_valence_band_eV": 0.5, "below_conduction_band_eV": 0.0, "kind": "shallow donor"}]}, "structure": {"cell": {"a": 4.42, "c": 7.413}, "sites": [["Ca", "1a", 0, 0, 0], ["Zn", "2d", "1/3", "2/3", 0.3684], ["Sb", "2d", "1/3", "2/3", 0.7422]], "relaxed_in": "r²SCAN+rVV10", "starting_structure": "a measured one from the Crystallography Open Database"}, "ground_state": {"method": "r²SCAN+rVV10", "program": "our DFT code", "energy_above_hull_meV_per_atom": 0, "magnetic_order": "none"}, "notes_on_the_results": {"notes": ["Charges from +1 to −1 were calculated, in a supercell of 50 atoms whose images lie 10.7 Å apart. There, at one mean-value k-point, away from Γ, VASP relaxed ten defect structures with PBEsol, and then, with r²SCAN+rVV10, the best at each charge that the defect held. A relaxation stops, often at its first step in the second functional, once it is predicted to gain under 4 meV more in the first or 8 meV in the second, and that gain is counted. One that runs out of steps may have up to 50 meV left. The size correction (after Kumagai and Oba) uses a static permittivity of 19 to 22 by axis, from our DFT code's perturbation theory with r²SCAN. That functional gives this crystal a direct gap of only 0.16 eV, so the permittivity is a rough one, from a coarse k-mesh that avoids the points of high symmetry.", "As the Fermi level rises through the gap, the defect's charge goes from +1 to 0. (+1/0) is shallow: no deeper state of its electron was found, and a hydrogen-like model with a calculated band mass of 0.17 free-electron masses binds it by under 0.01 eV. No negative state was found to be stable in the gap.", "Counting from the valence-band top, the study from r²SCAN+rVV10's energies, in the same gap, has (+1/0) shallow, under 0.01 eV from the conduction-band bottom by a hydrogen-like model.", "At a charge of +1, it has 6 Sb at 3.20 to 3.23 Å and 6 Zn at 3.71 Å, where Ca had 6 Sb at 3.19 Å and 6 Zn at 3.74 Å.", "In HSE06 some of the charge is in a band at a charge of 0, so that state is left out.", "Where La has a partly filled d or f shell, its levels are less sure, since its structures and spins come from semilocal functionals, and a hybrid too can misplace such a shell. At a charge of −1 the extra electrons spread widely from each of the search's usual starting structures that settled in PBEsol, whose conduction band lies too low. So four distorted starting structures were relaxed again at a k-point where that band lies 0.48 eV higher. None gave a settled structure with those electrons localised in the gap. A DX centre isn't ruled out.", "These further numbers aren't settled. A state at a charge of 0 isn't counted, since some of the charge is in a band. If it is counted, then by HSE06's own states, at +1 and 0, (+1/0) lies 0.09 eV inside the conduction band. The energy of so spread an electron depends on the cell. At its one k-point, the perfect crystal's lowest empty level lies 0.40 eV above the conduction-band bottom, and the electron gains up to 0.10 eV by exchange with itself.", "The remaining notes are on the crystal's structure and ground state.", "In r²SCAN+rVV10, a gap as narrow as this crystal's is often half the real one, or less."], "on_the_method": {"known_error": "Twenty donors' levels were 0.13 eV from measured ones on average, but the eight deeper than 0.1 eV were 0.3 off and the worst 1.2."}}, "run_times": {"this_property": ["Our DFT code, r²SCAN single point, 2 runs (5 atoms): 6 s (75 k-points) and 7 s (375 k-points) on 4 vCPUs (AMD EPYC).", "Our DFT code, r²SCAN single point with band energies, 3 runs (5 atoms, 240 k-points): from 7 s (bands at 3 k-points) to 18 s (bands at 139 k-points) on 4 vCPUs, summing to 33 s.", "Our DFT code, HSE06 single point (5 atoms, 144 k-points): 20 s on 16 vCPUs (AMD EPYC).", "Our DFT code, HSE06 single point with band energies (5 atoms, 144 k-points, bands at 4 k-points): 43 s on 16 vCPUs (AMD EPYC).", "Our DFT code, r²SCAN single point with band energies (5 atoms, 196 k-points, bands at 4 k-points): 7 s on 4 vCPUs (AMD EPYC).", "Our DFT code, r²SCAN DFPT permittivity and Born charges with their ground state (5 atoms, 75 k-points): 2.3 min on 4 vCPUs (AMD EPYC).", "Our DFT code, r²SCAN DFPT Γ-point phonons with their ground state (5 atoms, 75 k-points): 4.5 min on 4 vCPUs (AMD EPYC).", "pydefect, finite-size charge corrections, 10 runs: 2 to 3 s each on 4 vCPUs (AMD EPYC), summing to 22 s.", "Its runs, timed or not, include those on the perfect crystal, and the semilocal search for the defect's structures."]}}